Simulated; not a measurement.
{"formula": "Rb4At3Br", "space_group": "Cmmm", "property": "effective masses", "method": {"name": "r²SCAN+rVV10 without spin–orbit coupling or phonons, as the bare bands' conductivity masses, averaged over each edge's carriers at 300 K", "program": "The DFT code and BoltzTraP2 26.3.1", "known_error": "Without spin–orbit coupling, masses in compounds of Tl, Pb, Bi, Po or At can be far off, and in our tests on two lead chalcogenides were about four times the measured ones or more."}, "notes": ["A carrier's mass is the harmonic mean over directions.", "The distance to the next band is the least at one k-point, among the states within 0.1 eV of the edge.", "Spin–orbit coupling on its heavy atoms can change the masses markedly.", "The remaining notes are on the crystal's structure and ground state.", "Nearly all the compounds of At from which the hull is built are copies of like elements' compounds, so a missing competing phase is likelier than usual.", "Spin–orbit coupling, left out unless a result names it, is strong in At. In our r²SCAN tests it raised four astatides' formation energies by 0.2 eV per At atom, lowered KAtF₄'s by as much, and narrowed the astatides' gaps by up to 0.9 eV.", "The gap in r²SCAN+rVV10 is typically 20 to 30% too narrow, by our tests.", "With spin–orbit coupling a gap in r²SCAN+rVV10 is usually too narrow, so it needn't be nearer the real one than the gap without."], "values": {"electron_mass_mₑ": 0.31, "electron_density_of_states_mass_mₑ": 0.3, "effective_density_of_conduction_states_at_300_K_per_cm3": 4.2e+18, "conduction_bottom_at": "Γ", "distance_to_the_next_conduction_band_eV": 1.12, "hole_mass_mₑ": 3.0, "hole_masses_by_direction_mₑ": {"along c": 1.2, "along b": 9.4, "along a": 12}, "hole_density_of_states_mass_mₑ": 3.5, "effective_density_of_valence_states_at_300_K_per_cm3": 1.6e+20, "valence_top_at": "Γ", "distance_to_the_next_valence_band_eV": 0.0}, "structure": {"cell": {"a": 10.374, "b": 14.642, "c": 5.168}, "sites": [["Rb", "4g", 0.234, 0, 0], ["Rb", "4j", 0, 0.2412, 0.5], ["At", "2c", 0.5, 0, 0.5], ["At", "4e", 0.25, 0.25, 0], ["Br", "2d", 0, 0, 0.5]], "relaxed_in": "r²SCAN+rVV10", "starting_structure": "a guess, made by putting other elements into another crystal's structure, with its cell estimated from like compounds, by learned potentials and a fit to DFT's volumes"}, "ground_state": {"method": "r²SCAN+rVV10", "program": "dft", "energy_above_hull_meV_per_atom": 14, "magnetic_order": "none"}, "run_times": {"this_property": ["r²SCAN+rVV10 single point with band energies (8 atoms, 32 k-points, bands at 33 k-points): 41 s on 4 vCPUs (Intel Xeon).", "r²SCAN+rVV10 single point with band energies, 5 runs (8 atoms, 32 k-points): from 16 s (bands at 101 k-points) to 60 s (bands at 320 k-points) on 16 vCPUs (Intel Xeon), summing to 3.0 min.", "BoltzTraP2, band interpolation and Boltzmann transport (8 atoms, 6 bands, 329 irreducible k-points): 9 s on 4 vCPUs (AMD EPYC).", "Together these used 52 vCPU-minutes."]}}